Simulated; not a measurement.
{"material": "amorphous SiO₂/largely crystalline HfO₂ with an oxide layer of 75% Rb and 25% Y", "family": "dipole layers between amorphous silica and largely crystalline hafnia", "design": {"dopant": "Rb", "codopant": "Y", "share": 25}, "added_cations_1e14_per_cm2": {"Rb": 5.44, "Y": 1.81}, "method": "Learned potentials made this structure. NEP89 quenched the two films, and PET-MAD relaxed them, and then, with every mass set to 25 u, melted the middle of the stack at 5000 K, held it at 3200 K for 4.5 ps, cooled it to 1400 K in 9 ps and then to 100 K, and relaxed it. r²SCAN at 500 eV (PAW, Γ point, dipole correction) then relaxed it for up to 12 steps, towards 0.12 eV/Å. Atoms tagged 0 stayed where the potentials put them, and those tagged 2 moved as one body. The undoped stacks' and crystalline oxides' values were calculated beforehand in the DFT code, with the same PAW files. A threshold shift is the vacuum step of a blank, which is the same stack with a layer of HfO₂, less this stack's.", "check_against_measurements": "This method missed its check: for six elements, differences between mean shifts were 0.32 V off, where 0.25 was allowed and predicting no change gives 0.44. That supports a large change's direction, and not its size. The other quantities are unchecked. No measured shift was compared for Rb. Measured with Y alone, in other stacks: −0.14 V for 0.1 nm of its oxide, and −0.22 V for 0.7 nm (Zheng et al., IEEE Transactions on Electron Devices, 2022).", "limits": "There is no silicon channel, gate metal or fixed charge, and the layer was put at the interface by hand. The potentials have no explicit long-range electrostatics. PET-MAD's energies favour large dipoles more than r²SCAN's do, so it probably exaggerates differences between layers. The slab's free faces can set its gap. The melt's height is fixed by an assumed volume for each oxide, which the added thickness mostly repeats.", "note": "This is one small glass. Its step scatters from glass to glass by 0.6 to 1.2 V, depending on the layer, so only the mean of many is a prediction. A state's shares are as the DFT code divides it among the atoms, and another division would give other shares.", "zero_of_the_shifts": "The blank only adds HfO₂ to HfO₂, which should shift nothing, yet its vacuum step lies 0.26 ± 0.05 V from that of the stack with no layer, for an unknown cause. So the zero of these shifts is unsure by about that much, and those from the blank were mostly more negative than the measured ones.", "threshold_shift_of_all_cells_V": {"mean": -1.668, "standard_error": 0.107, "cells": 122, "mean_from_the_stack_with_no_layer": -1.406}, "r2SCAN": {"vacuum_step_hafnia_less_silica_eV": -1.47, "slab_gap_eV": 3.808, "highest_filled_state_shares": {"O": 0.93, "Si": 0.05, "Hf": 0.0, "Y": 0.0, "Rb": 0.02}, "lowest_empty_state_shares": {"O": 0.4, "Si": 0.0, "Hf": 0.56, "Y": 0.03, "Rb": 0.01}, "threshold_shift_V": -0.458, "largest_force_left_eV_per_angstrom": 0.079, "dopants": {"Rb": {"effective_coordination_number": 5.83, "oxygen_bond_angstrom": 2.949, "share_of_its_oxygens_on_Si": 0.54, "share_of_its_oxygens_on_Hf": 0.46}, "Y": {"effective_coordination_number": 4.95, "oxygen_bond_angstrom": 2.198, "share_of_its_oxygens_on_Si": 0.2, "share_of_its_oxygens_on_Hf": 0.8}}, "Si_O_Si_bridges": 46, "oxygens_on_one_Si": 4, "O_O_bonds": 0}, "structure_from_the_learned_potentials": {"cell_angstrom": [10.5, 10.5, 29.0], "elements": "O O O O Si O O Si Si Si O O Si O O O O Si Si O O O O O Si Si O Si O O O O O Si Si Si O Si Si Si Si O O O O O O Si O O O O O O O O O O Si Si Si O O Si O O Si O O O Si O O O O O Hf O O Hf O O O O Hf O O O O O O O Hf O Hf O Hf O O Hf O O Hf Hf Hf Hf O Hf Hf O O Hf O O Hf O O O O O O Hf Hf O Hf O O O O O Hf Hf Hf O O Hf O Hf O O Hf O O O O O Y Rb O Y Rb Rb O O Rb O Rb Rb", "tags": "10110100000110001001000101100101011111111000110110010101111011101001000121111222212212211111221112221112111221121212212121112112121222221221122211111111111111", "positions_angstrom": [[2.341, 6.907, 10.239], [8.428, 9.501, 7.24], [1.235, 2.429, 9.442], [7.213, 3.24, 15.117], [6.46, 1.243, 5.764], [8.536, 6.858, 11.487], [7.334, 5.438, 5.48], [0.918, 10.482, 6.278], [5.293, 10.36, 8.008], [8.407, 6.592, 5.939], [3.147, 2.494, 5.847], [9.64, 4.726, 12.584], [7.451, 8.101, 11.218], [2.041, 4.934, 5.817], [6.105, 4.55, 7.73], [6.341, 0.931, 7.356], [5.283, 0.118, 9.62], [0.314, 2.493, 8.09], [7.405, 8.448, 7.936], [1.928, 9.992, 9.809], [0.814, 1.424, 7.0], [8.409, 8.034, 5.108], [5.873, 8.886, 7.547], [4.975, 4.824, 10.222], [0.693, 5.272, 6.684], [5.824, 1.568, 10.164], [5.541, 2.495, 11.542], [3.574, 0.929, 5.892], [9.287, 2.164, 8.484], [5.198, 2.568, 9.072], [3.861, 0.274, 7.368], [3.769, 10.496, 11.9], [2.281, 0.068, 5.38], [0.569, 9.496, 9.074], [2.261, 7.331, 11.81], [0.486, 4.996, 11.776], [5.058, 4.95, 12.804], [0.945, 6.624, 9.426], [8.979, 1.301, 9.816], [8.231, 5.548, 12.42], [2.333, 10.2, 11.4], [7.872, 6.982, 7.431], [10.147, 10.115, 5.329], [5.003, 0.852, 5.094], [5.245, 6.891, 14.512], [0.108, 7.998, 9.5], [0.218, 3.897, 7.349], [5.714, 4.145, 11.539], [1.385, 0.999, 11.843], [9.927, 5.966, 5.914], [1.153, 6.205, 7.912], [6.058, 7.338, 11.824], [7.592, 0.254, 5.103], [1.647, 8.805, 12.038], [3.555, 4.084, 7.857], [7.429, 1.33, 10.168], [3.631, 7.182, 12.578], [7.285, 4.484, 11.595], [0.832, 2.261, 11.015], [6.264, 4.364, 6.098], [5.108, 6.628, 12.932], [9.812, 10.422, 9.568], [0.232, 5.404, 10.23], [4.898, 4.13, 8.771], [9.709, 2.095, 11.058], [6.743, 2.852, 5.649], [3.355, 4.049, 6.232], [1.314, 3.592, 11.832], [0.94, 9.397, 7.482], [4.732, 4.597, 5.543], [8.635, 9.6, 5.631], [7.414, 8.37, 9.578], [4.525, 9.573, 22.091], [8.127, 0.872, 20.125], [0.902, 4.641, 19.454], [5.942, 4.45, 19.913], [1.265, 9.685, 16.544], [7.294, 0.827, 23.851], [1.996, 9.572, 21.885], [0.754, 2.574, 23.473], [7.293, 7.83, 23.862], [3.286, 5.886, 18.034], [7.293, 4.322, 23.857], [4.85, 4.328, 23.899], [6.498, 2.119, 16.532], [4.85, 7.822, 23.902], [4.529, 2.576, 22.086], [8.524, 7.811, 20.277], [5.433, 10.392, 19.253], [8.478, 4.247, 20.197], [3.278, 4.302, 20.256], [3.026, 2.686, 18.166], [5.999, 2.574, 23.48], [9.772, 9.573, 22.094], [4.617, 4.37, 18.239], [0.124, 8.053, 16.657], [7.106, 2.717, 19.836], [4.852, 0.826, 23.902], [7.245, 6.082, 21.902], [5.997, 9.573, 23.483], [8.762, 6.187, 18.185], [3.215, 7.907, 20.276], [9.24, 0.782, 17.857], [0.748, 6.074, 23.476], [1.81, 2.767, 19.728], [1.904, 9.409, 19.787], [0.191, 9.911, 18.788], [3.411, 7.824, 22.371], [5.993, 6.075, 23.483], [0.117, 2.195, 18.817], [8.229, 9.409, 18.186], [8.658, 7.826, 22.384], [2.285, 9.422, 15.018], [7.243, 9.575, 21.898], [7.124, 6.106, 19.571], [4.528, 6.076, 22.083], [10.106, 4.328, 23.904], [0.858, 7.55, 19.478], [2.047, 7.827, 23.849], [5.602, 2.389, 18.504], [9.774, 6.078, 22.09], [2.297, 6.11, 19.731], [7.03, 9.422, 19.824], [2.804, 0.833, 20.141], [3.414, 4.325, 22.368], [2.784, 9.786, 17.964], [4.92, 3.815, 16.345], [2.0, 2.576, 21.885], [6.03, 7.712, 19.606], [2.047, 4.321, 23.842], [4.104, 0.91, 18.228], [3.416, 0.824, 22.368], [8.662, 4.326, 22.382], [10.107, 0.826, 23.902], [9.776, 2.578, 22.09], [0.752, 9.572, 23.475], [0.06, 0.731, 16.342], [8.664, 0.825, 22.38], [2.047, 0.822, 23.839], [6.209, 5.654, 17.702], [9.677, 7.978, 18.453], [1.998, 6.08, 21.889], [10.105, 7.822, 23.906], [7.249, 2.58, 21.896], [7.764, 9.362, 12.107], [7.845, 0.71, 16.362], [6.419, 5.21, 15.457], [2.392, 6.455, 15.299], [4.873, 0.862, 16.399], [9.659, 4.194, 18.383], [9.771, 8.367, 13.742], [4.97, 8.194, 17.116], [7.764, 5.956, 13.878], [1.264, 6.222, 12.53], [8.799, 1.554, 13.702], [8.091, 2.669, 17.996], [5.485, 9.774, 13.732], [3.064, 1.742, 14.208]]}, "structure_after_r2SCAN": {"cell_angstrom": [10.5, 10.5, 29.0], "elements": "O O O O Si O O Si Si Si O O Si O O O O Si Si O O O O O Si Si O Si O O O O O Si Si Si O Si Si Si Si O O O O O O Si O O O O O O O O O O Si Si Si O O Si O O Si O O O Si O O O O O Hf O O Hf O O O O Hf O O O O O O O Hf O Hf O Hf O O Hf O O Hf Hf Hf Hf O Hf Hf O O Hf O O Hf O O O O O O Hf Hf O Hf O O O O O Hf Hf Hf O O Hf O Hf O O Hf O O O O O Y Rb O Y Rb Rb O O Rb O Rb Rb", "tags": "10110100000110001001000101100101011111111000110110010101111011101001000121111222212212211111221112221112111221121212212121112112121222221221122211111111111111", "positions_angstrom": [[2.347, 6.906, 10.196], [8.428, 9.501, 7.24], [1.246, 2.429, 9.434], [7.228, 3.286, 14.97], [6.46, 1.243, 5.764], [8.562, 6.834, 11.407], [7.334, 5.438, 5.48], [0.918, 10.482, 6.278], [5.293, 10.36, 8.008], [8.407, 6.592, 5.939], [3.147, 2.494, 5.847], [9.657, 4.714, 12.547], [7.494, 8.095, 11.178], [2.041, 4.934, 5.817], [6.105, 4.55, 7.73], [6.341, 0.931, 7.356], [5.294, 0.123, 9.614], [0.314, 2.493, 8.09], [7.405, 8.448, 7.936], [1.93, 9.976, 9.794], [0.814, 1.424, 7.0], [8.409, 8.034, 5.108], [5.873, 8.886, 7.547], [4.961, 4.82, 10.224], [0.693, 5.272, 6.684], [5.829, 1.571, 10.16], [5.538, 2.498, 11.541], [3.574, 0.929, 5.892], [9.287, 2.164, 8.484], [5.206, 2.573, 9.072], [3.861, 0.274, 7.368], [3.792, 10.474, 11.851], [2.281, 0.068, 5.38], [0.564, 9.488, 9.07], [2.279, 7.321, 11.762], [0.512, 4.978, 11.753], [5.109, 4.974, 12.787], [0.938, 6.624, 9.416], [8.983, 1.297, 9.812], [8.252, 5.536, 12.347], [2.346, 10.178, 11.378], [7.872, 6.982, 7.431], [10.147, 10.115, 5.329], [5.003, 0.852, 5.094], [5.277, 6.974, 14.429], [0.094, 7.992, 9.497], [0.218, 3.897, 7.349], [5.73, 4.143, 11.521], [1.409, 0.984, 11.817], [9.927, 5.966, 5.914], [1.153, 6.205, 7.912], [6.088, 7.346, 11.747], [7.592, 0.254, 5.103], [1.66, 8.786, 12.01], [3.555, 4.084, 7.857], [7.434, 1.33, 10.174], [3.662, 7.172, 12.496], [7.304, 4.474, 11.527], [0.846, 2.247, 11.002], [6.264, 4.364, 6.098], [5.144, 6.66, 12.863], [9.816, 10.419, 9.566], [0.248, 5.386, 10.212], [4.898, 4.13, 8.771], [9.727, 2.087, 11.051], [6.743, 2.852, 5.649], [3.355, 4.049, 6.232], [1.338, 3.574, 11.825], [0.94, 9.397, 7.482], [4.732, 4.597, 5.543], [8.635, 9.6, 5.631], [7.433, 8.389, 9.56], [4.484, 9.628, 21.882], [8.118, 0.923, 19.917], [0.871, 4.685, 19.224], [5.914, 4.496, 19.739], [1.239, 9.74, 16.359], [7.253, 0.882, 23.642], [1.955, 9.626, 21.676], [0.713, 2.628, 23.265], [7.253, 7.884, 23.654], [3.242, 5.924, 17.836], [7.253, 4.377, 23.648], [4.81, 4.382, 23.691], [6.48, 2.168, 16.366], [4.81, 7.876, 23.693], [4.488, 2.63, 21.877], [8.507, 7.86, 20.072], [5.422, 10.453, 19.062], [8.45, 4.302, 19.99], [3.246, 4.352, 20.042], [2.98, 2.727, 17.954], [5.958, 2.629, 23.271], [9.732, 9.628, 21.885], [4.574, 4.411, 18.075], [0.129, 8.079, 16.469], [7.076, 2.772, 19.641], [4.811, 0.881, 23.693], [7.204, 6.137, 21.693], [5.957, 9.628, 23.274], [8.723, 6.23, 17.97], [3.175, 7.957, 20.065], [9.204, 0.821, 17.683], [0.708, 6.129, 23.267], [1.776, 2.817, 19.516], [1.872, 9.454, 19.588], [0.16, 9.948, 18.581], [3.37, 7.879, 22.162], [5.952, 6.13, 23.274], [0.083, 2.243, 18.618], [8.2, 9.439, 17.978], [8.617, 7.88, 22.176], [2.265, 9.496, 14.843], [7.203, 9.63, 21.689], [7.095, 6.154, 19.38], [4.487, 6.131, 21.874], [10.065, 4.382, 23.696], [0.824, 7.599, 19.28], [2.006, 7.882, 23.64], [5.552, 2.437, 18.343], [9.733, 6.132, 21.881], [2.252, 6.161, 19.527], [7.009, 9.471, 19.62], [2.778, 0.888, 19.939], [3.373, 4.38, 22.159], [2.758, 9.836, 17.77], [4.897, 3.853, 16.179], [1.96, 2.631, 21.676], [6.012, 7.764, 19.423], [2.006, 4.376, 23.633], [4.076, 0.957, 18.037], [3.375, 0.879, 22.16], [8.621, 4.381, 22.174], [10.066, 0.88, 23.694], [9.736, 2.632, 21.882], [0.712, 9.626, 23.266], [0.012, 0.772, 16.156], [8.623, 0.88, 22.171], [2.006, 0.877, 23.63], [6.156, 5.708, 17.543], [9.647, 8.014, 18.244], [1.957, 6.135, 21.68], [10.064, 7.877, 23.698], [7.208, 2.635, 21.687], [7.83, 9.346, 12.071], [7.799, 0.74, 16.194], [6.402, 5.249, 15.339], [2.435, 6.53, 15.175], [4.849, 0.904, 16.22], [9.627, 4.241, 18.162], [9.785, 8.334, 13.672], [4.957, 8.269, 16.942], [7.774, 5.976, 13.788], [1.295, 6.206, 12.495], [8.91, 1.544, 13.685], [8.055, 2.715, 17.807], [5.596, 9.818, 13.66], [3.188, 1.82, 14.007]]}, "run_times": ["melt and quench of 2 cells with the learned potential PET-MAD, 64 runs (158 atoms): 3,027 to 5,849 s each on 4 vCPUs (AMD EPYC).", "r²SCAN relaxation, 123 runs (158 atoms): 144 to 1,060 s each on 16 vCPUs (AMD EPYC, Intel Xeon).", "HSE06 single point, 4 runs (158 atoms): 428 to 952 s each on 16 vCPUs (AMD EPYC, Intel Xeon)."]}